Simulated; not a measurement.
{"material": "amorphous Al₀.₆Ge₀.₄O₁.₇ on GaN", "family": "amorphous insulators on GaN and silicon carbide", "design": {"channel": "GaN", "host": "Al", "guest": "Ge", "share": 0.4, "nitrogen": 0}, "what": "one periodic stack of amorphous Al₀.₆Ge₀.₄O₁.₇ and GaN(0001), with two interfaces", "formula": "Al28Ga120Ge19H18N120O89", "method": "Quenched from the melt with the learned potential PET-MAD, and partly relaxed in r²SCAN with the channel's inner planes held. The barriers use this stack's line-up, HSE06 edges for the channel, and dielectric-dependent PBE0 edges for the vibrating glass. The channel is two mirrored halves, whose backs are capped with hydrogen and face each other across a gap.", "check_against_measurements": {"summary": "Barriers for holes were compared with 18 photoemission values from three groups, mostly of simple oxides on GaN. A change of insulator within one group's values was 0.63 eV off, against 1.03 eV for predicting no change, but among the metal oxides alone it was hardly better than predicting no change. Barriers for electrons failed the same check (1.6 eV off, no better than no change), and oxynitrides, the interface's own dipole and the other properties are unchecked.", "properties": {"barrier for holes": {"bar": "missed, with an error in a change of 0.63 eV, where 0.5 was allowed and predicting no change gives 1.03", "least_change_taken_as_resolved": "0.65 eV"}}, "failed": {"barrier for electrons": "an error in a change of 1.63 eV, against a bar of 0.50 and 1.60 for predicting no change"}}, "known_limit": "Against 12 measured cases on GaN and SiC, ten of this method's conduction edges were within about 0.8 eV, as often high as low. MgO's was about 3 eV too low, and that of an oxide of Al and Ti 1.5 eV too high. So a change in the barrier for electrons between insulators was no better than predicting none.", "caveats": ["By our own rule, a cell is partly crystallised if its cations' strongest Bragg peak is over half a perfect crystal's. Glassy ones have 0.15 to 0.4 of it, and some lie between.", "The hybrid's gaps of these glasses can miss those of real films by about 2 eV either way. Silica's is 9.9 eV against a measured 8.9 (Afanas'ev and Stesmans, 2000), and MgO's barriers on GaN are 2.3 eV for holes and 0.1 for electrons, against a measured 1.2 and 2.8 (Supardan and colleagues, 2019)."], "against_photoemission": "This very pair wasn't compared. In the check's Al₂O₃ on GaN, the insulator's conduction edge over the channel's valence edge is 0.13 eV above the median of 3 series of measurements (whose values span 0.8 eV), and the barrier for holes is within 0.1 eV of the median of 2 series of measurements (whose values span 0.8 eV). In the check's Al₀.₆₄Ti₀.₃₆O₁.₆₈ on GaN, the insulator's conduction edge over the channel's valence edge is 1.55 eV above one group's measured value, and the barrier for holes is 0.66 eV above one group's measured value. This design may miss by another amount.", "quench_ps": 13.8, "partly_crystallised": false, "strongest_bragg_peak_of_the_cations": 0.191, "barriers_ev": {"electrons": 1.637, "holes": 1.981}, "r2scan_gap_at_one_k_point_ev": 0.829, "largest_force_left_ev_angstrom": 0.126, "structure_from_learned_potential": {"lattice_angstrom": [[9.567, 5.524, 0.0], [-9.567, 5.524, 0.0], [0.0, 0.0, 47.581]], "sites_fractional": [["Ga", 0.0089, 0.5006, 0.5912], ["Ga", 0.172, 0.8302, 0.5883], ["Ga", 0.0129, 0.0001, 0.5922], ["Ga", 0.1678, 0.3311, 0.5903], ["Ga", 0.335, 0.6678, 0.5876], ["Ga", 0.3384, 0.1683, 0.5871], ["Ga", 0.5094, 0.5021, 0.5879], ["Ga", 0.6661, 0.8343, 0.5888], ["Ga", 0.505, 0.0005, 0.5871], ["Ga", 0.6667, 0.329, 0.5879], ["Ga", 0.8417, 0.6704, 0.588], ["Ga", 0.8399, 0.17, 0.5882], ["N", 0.1672, 0.6635, 0.5743], ["N", 0.3374, 0.0004, 0.576], ["N", 0.1693, 0.167, 0.5759], ["N", 0.338, 0.4982, 0.5776], ["N", 0.5024, 0.8342, 0.5742], ["N", 0.5054, 0.3351, 0.5744], ["N", 0.6738, 0.6705, 0.5759], ["N", 0.8417, 0.0, 0.5786], ["N", 0.671, 0.1663, 0.5746], ["N", 0.8374, 0.4986, 0.5781], ["N", 0.0057, 0.8351, 0.5757], ["N", 0.0062, 0.3353, 0.5757], ["Ga", 0.1661, 0.6658, 0.5344], ["Ga", 0.3336, 0.9996, 0.5347], ["Ga", 0.1659, 0.1664, 0.5351], ["Ga", 0.3333, 0.4991, 0.5354], ["Ga", 0.5001, 0.8333, 0.5341], ["Ga", 0.5007, 0.3335, 0.5341], ["Ga", 0.6676, 0.6675, 0.5347], ["Ga", 0.8352, 0.9999, 0.536], ["Ga", 0.6672, 0.1665, 0.5342], ["Ga", 0.8347, 0.4998, 0.5356], ["Ga", 0.001, 0.8345, 0.5349], ["Ga", 0.0012, 0.3343, 0.535], ["N", 0.0, 0.5, 0.5216], ["N", 0.1667, 0.8333, 0.5216], ["N", 0.0, 0.0, 0.5216], ["N", 0.1667, 0.3333, 0.5216], ["N", 0.3333, 0.6667, 0.5216], ["N", 0.3333, 0.1667, 0.5216], ["N", 0.5, 0.5, 0.5216], ["N", 0.6667, 0.8333, 0.5216], ["N", 0.5, 0.0, 0.5216], ["N", 0.6667, 0.3333, 0.5216], ["N", 0.8333, 0.6667, 0.5216], ["N", 0.8333, 0.1667, 0.5216], ["Ga", 0.0, 0.5, 0.4805], ["Ga", 0.1667, 0.8333, 0.4805], ["Ga", 0.0, 0.0, 0.4805], ["Ga", 0.1667, 0.3333, 0.4805], ["Ga", 0.3333, 0.6667, 0.4805], ["Ga", 0.3333, 0.1667, 0.4805], ["Ga", 0.5, 0.5, 0.4805], ["Ga", 0.6667, 0.8333, 0.4805], ["Ga", 0.5, 0.0, 0.4805], ["Ga", 0.6667, 0.3333, 0.4805], ["Ga", 0.8333, 0.6667, 0.4805], ["Ga", 0.8333, 0.1667, 0.4805], ["N", 0.1667, 0.6667, 0.4671], ["N", 0.3333, 1.0, 0.4671], ["N", 0.1667, 0.1667, 0.4671], ["N", 0.3333, 0.5, 0.4671], ["N", 0.5, 0.8333, 0.4671], ["N", 0.5, 0.3333, 0.4671], ["N", 0.6667, 0.6667, 0.4671], ["N", 0.8333, 1.0, 0.4671], ["N", 0.6667, 0.1667, 0.4671], ["N", 0.8333, 0.5, 0.4671], ["N", 0.0, 0.8333, 0.4671], ["N", 1.0, 0.3333, 0.4671], ["Ga", 0.1667, 0.6667, 0.4259], ["Ga", 0.3333, 1.0, 0.4259], ["Ga", 0.1667, 0.1667, 0.4259], ["Ga", 0.3333, 0.5, 0.4259], ["Ga", 0.5, 0.8333, 0.4259], ["Ga", 0.5, 0.3333, 0.4259], ["Ga", 0.6667, 0.6667, 0.4259], ["Ga", 0.8333, 1.0, 0.4259], ["Ga", 0.6667, 0.1667, 0.4259], ["Ga", 0.8333, 0.5, 0.4259], ["Ga", 0.0, 0.8333, 0.4259], ["Ga", 1.0, 0.3333, 0.4259], ["N", 0.0, 0.5, 0.4125], ["N", 0.1667, 0.8333, 0.4125], ["N", 0.0, 0.0, 0.4125], ["N", 0.1667, 0.3333, 0.4125], ["N", 0.3333, 0.6667, 0.4125], ["N", 0.3333, 0.1667, 0.4125], ["N", 0.5, 0.5, 0.4125], ["N", 0.6667, 0.8333, 0.4125], ["N", 0.5, 0.0, 0.4125], ["N", 0.6667, 0.3333, 0.4125], ["N", 0.8333, 0.6667, 0.4125], ["N", 0.8333, 0.1667, 0.4125], ["Ga", 0.0, 0.5, 0.3713], ["Ga", 0.1667, 0.8333, 0.3713], ["Ga", 0.0, 0.0, 0.3713], ["Ga", 0.1667, 0.3333, 0.3713], ["Ga", 0.3333, 0.6667, 0.3713], ["Ga", 0.3333, 0.1667, 0.3713], ["Ga", 0.5, 0.5, 0.3713], ["Ga", 0.6667, 0.8333, 0.3713], ["Ga", 0.5, 0.0, 0.3713], ["Ga", 0.6667, 0.3333, 0.3713], ["Ga", 0.8333, 0.6667, 0.3713], ["Ga", 0.8333, 0.1667, 0.3713], ["N", 0.1667, 0.6667, 0.3579], ["N", 0.3333, 1.0, 0.3579], ["N", 0.1667, 0.1667, 0.3579], ["N", 0.3333, 0.5, 0.3579], ["N", 0.5, 0.8333, 0.3579], ["N", 0.5, 0.3333, 0.3579], ["N", 0.6667, 0.6667, 0.3579], ["N", 0.8333, 1.0, 0.3579], ["N", 0.6667, 0.1667, 0.3579], ["N", 0.8333, 0.5, 0.3579], ["N", 0.0, 0.8333, 0.3579], ["N", 1.0, 0.3333, 0.3579], ["H", 0.3333, 1.0, 0.3365], ["H", 0.1667, 0.1667, 0.3365], ["H", 0.3333, 0.5, 0.3365], ["H", 0.5, 0.8333, 0.3365], ["H", 0.6667, 0.6667, 0.3365], ["H", 0.6667, 0.1667, 0.3365], ["H", 0.8333, 0.5, 0.3365], ["H", 0.0, 0.8333, 0.3365], ["H", 1.0, 0.3333, 0.3365], ["Ga", 0.994, 0.4947, 0.0], ["Ga", 0.1648, 0.8297, 0.0015], ["Ga", 0.0001, 0.9978, 0.0017], ["Ga", 0.1635, 0.333, 0.0008], ["Ga", 0.328, 0.663, 0.9996], ["Ga", 0.3326, 0.1646, 0.0002], ["Ga", 0.4922, 0.4914, 0.0003], ["Ga", 0.6658, 0.8316, 0.9982], ["Ga", 0.4954, 0.0005, 0.9963], ["Ga", 0.6625, 0.3316, 0.9974], ["Ga", 0.8303, 0.6607, 0.9986], ["Ga", 0.8308, 0.1643, 0.9998], ["N", 0.164, 0.6627, 0.0142], ["N", 0.3303, 0.9979, 0.014], ["N", 0.1659, 0.1671, 0.0132], ["N", 0.3297, 0.499, 0.0139], ["N", 0.4987, 0.8319, 0.011], ["N", 0.4966, 0.3299, 0.0144], ["N", 0.6611, 0.6624, 0.0118], ["N", 0.8295, 0.996, 0.0133], ["N", 0.6637, 0.1645, 0.0119], ["N", 0.8282, 0.4964, 0.0131], ["N", 0.9968, 0.8282, 0.0139], ["N", 0.9963, 0.3294, 0.014], ["Ga", 0.1664, 0.6659, 0.0546], ["Ga", 0.3337, 0.0, 0.0544], ["Ga", 0.1675, 0.1671, 0.0545], ["Ga", 0.3331, 0.5002, 0.0546], ["Ga", 0.5, 0.8339, 0.0532], ["Ga", 0.5002, 0.3328, 0.0545], ["Ga", 0.6661, 0.6663, 0.0536], ["Ga", 0.8323, 0.9994, 0.0543], ["Ga", 0.6657, 0.1665, 0.0533], ["Ga", 0.8322, 0.4992, 0.0539], ["Ga", 0.9995, 0.8319, 0.0546], ["Ga", 0.9994, 0.3329, 0.0546], ["N", 0.0, 0.5, 0.068], ["N", 0.1667, 0.8333, 0.068], ["N", 0.0, 0.0, 0.068], ["N", 0.1667, 0.3333, 0.068], ["N", 0.3333, 0.6667, 0.068], ["N", 0.3333, 0.1667, 0.068], ["N", 0.5, 0.5, 0.068], ["N", 0.6667, 0.8333, 0.068], ["N", 0.5, 0.0, 0.068], ["N", 0.6667, 0.3333, 0.068], ["N", 0.8333, 0.6667, 0.068], ["N", 0.8333, 0.1667, 0.068], ["Ga", 0.0, 0.5, 0.1092], ["Ga", 0.1667, 0.8333, 0.1092], ["Ga", 0.0, 0.0, 0.1092], ["Ga", 0.1667, 0.3333, 0.1092], ["Ga", 0.3333, 0.6667, 0.1092], ["Ga", 0.3333, 0.1667, 0.1092], ["Ga", 0.5, 0.5, 0.1092], ["Ga", 0.6667, 0.8333, 0.1092], ["Ga", 0.5, 0.0, 0.1092], ["Ga", 0.6667, 0.3333, 0.1092], ["Ga", 0.8333, 0.6667, 0.1092], ["Ga", 0.8333, 0.1667, 0.1092], ["N", 0.1667, 0.6667, 0.1226], ["N", 0.3333, 1.0, 0.1226], ["N", 0.1667, 0.1667, 0.1226], ["N", 0.3333, 0.5, 0.1226], ["N", 0.5, 0.8333, 0.1226], ["N", 0.5, 0.3333, 0.1226], ["N", 0.6667, 0.6667, 0.1226], ["N", 0.8333, 1.0, 0.1226], ["N", 0.6667, 0.1667, 0.1226], ["N", 0.8333, 0.5, 0.1226], ["N", 0.0, 0.8333, 0.1226], ["N", 1.0, 0.3333, 0.1226], ["Ga", 0.1667, 0.6667, 0.1638], ["Ga", 0.3333, 1.0, 0.1638], ["Ga", 0.1667, 0.1667, 0.1638], ["Ga", 0.3333, 0.5, 0.1638], ["Ga", 0.5, 0.8333, 0.1638], ["Ga", 0.5, 0.3333, 0.1638], ["Ga", 0.6667, 0.6667, 0.1638], ["Ga", 0.8333, 1.0, 0.1638], ["Ga", 0.6667, 0.1667, 0.1638], ["Ga", 0.8333, 0.5, 0.1638], ["Ga", 0.0, 0.8333, 0.1638], ["Ga", 1.0, 0.3333, 0.1638], ["N", 0.0, 0.5, 0.1772], ["N", 0.1667, 0.8333, 0.1772], ["N", 0.0, 0.0, 0.1772], ["N", 0.1667, 0.3333, 0.1772], ["N", 0.3333, 0.6667, 0.1772], ["N", 0.3333, 0.1667, 0.1772], ["N", 0.5, 0.5, 0.1772], ["N", 0.6667, 0.8333, 0.1772], ["N", 0.5, 0.0, 0.1772], ["N", 0.6667, 0.3333, 0.1772], ["N", 0.8333, 0.6667, 0.1772], ["N", 0.8333, 0.1667, 0.1772], ["Ga", 0.0, 0.5, 0.2183], ["Ga", 0.1667, 0.8333, 0.2183], ["Ga", 0.0, 0.0, 0.2183], ["Ga", 0.1667, 0.3333, 0.2183], ["Ga", 0.3333, 0.6667, 0.2183], ["Ga", 0.3333, 0.1667, 0.2183], ["Ga", 0.5, 0.5, 0.2183], ["Ga", 0.6667, 0.8333, 0.2183], ["Ga", 0.5, 0.0, 0.2183], ["Ga", 0.6667, 0.3333, 0.2183], ["Ga", 0.8333, 0.6667, 0.2183], ["Ga", 0.8333, 0.1667, 0.2183], ["N", 0.1667, 0.6667, 0.2318], ["N", 0.3333, 1.0, 0.2318], ["N", 0.1667, 0.1667, 0.2318], ["N", 0.3333, 0.5, 0.2318], ["N", 0.5, 0.8333, 0.2318], ["N", 0.5, 0.3333, 0.2318], ["N", 0.6667, 0.6667, 0.2318], ["N", 0.8333, 1.0, 0.2318], ["N", 0.6667, 0.1667, 0.2318], ["N", 0.8333, 0.5, 0.2318], ["N", 0.0, 0.8333, 0.2318], ["N", 1.0, 0.3333, 0.2318], ["H", 0.3333, 1.0, 0.2532], ["H", 0.1667, 0.1667, 0.2532], ["H", 0.3333, 0.5, 0.2532], ["H", 0.5, 0.8333, 0.2532], ["H", 0.6667, 0.6667, 0.2532], ["H", 0.6667, 0.1667, 0.2532], ["H", 0.8333, 0.5, 0.2532], ["H", 0.0, 0.8333, 0.2532], ["H", 1.0, 0.3333, 0.2532], ["Ge", 0.5698, 0.141, 0.7298], ["Ge", 0.6812, 0.4759, 0.7081], ["Al", 0.933, 0.1658, 0.8304], ["O", 0.1375, 0.0712, 0.7543], ["Al", 0.0132, 0.7365, 0.7034], ["O", 0.4629, 0.6448, 0.8107], ["O", 0.2437, 0.3784, 0.7172], ["O", 0.7529, 0.7943, 0.7253], ["O", 0.1272, 0.5665, 0.7242], ["O", 0.8312, 0.6854, 0.9603], ["O", 0.4264, 0.437, 0.9633], ["O", 0.3334, 0.8052, 0.6694], ["O", 0.0317, 0.6624, 0.7736], ["Al", 0.1019, 0.028, 0.9068], ["Al", 0.0384, 0.8259, 0.6473], ["Al", 0.1996, 0.2229, 0.8424], ["Ge", 0.6466, 0.4262, 0.889], ["O", 0.155, 0.3476, 0.9607], ["O", 0.1287, 0.1548, 0.6799], ["O", 0.495, 0.3675, 0.9104], ["Ge", 0.4498, 0.8282, 0.878], ["O", 0.4541, 0.9893, 0.7126], ["Ge", 0.289, 0.2617, 0.7027], ["O", 0.4584, 0.8562, 0.9133], ["Ge", 0.9691, 0.4867, 0.9019], ["O", 0.8762, 0.8026, 0.8566], ["O", 0.5179, 0.6238, 0.7638], ["O", 0.9654, 0.2956, 0.6806], ["Al", 0.0834, 0.8027, 0.7975], ["O", 0.5831, 0.8836, 0.6745], ["O", 0.527, 0.9274, 0.7981], ["O", 0.6363, 0.3524, 0.9611], ["O", 0.6815, 0.8464, 0.897], ["O", 0.4543, 0.1074, 0.7585], ["Al", 0.4804, 0.3228, 0.9478], ["Al", 0.15, 0.656, 0.9497], ["Ge", 0.2414, 0.5285, 0.7055], ["O", 0.1399, 0.2957, 0.6295], ["O", 0.644, 0.5865, 0.8834], ["O", 0.622, 0.2816, 0.6269], ["O", 0.2002, 0.5667, 0.8281], ["O", 0.1588, 0.142, 0.8768], ["Al", 0.453, 0.5227, 0.8948], ["O", 0.5741, 0.9704, 0.8581], ["O", 0.1569, 0.8024, 0.6258], ["O", 0.9212, 0.861, 0.9122], ["O", 0.5337, 0.008, 0.6268], ["O", 0.0376, 0.1482, 0.919], ["Al", 0.4678, 0.8373, 0.6438], ["O", 0.2004, 0.5256, 0.6696], ["O", 0.6094, 0.3039, 0.7168], ["O", 0.7367, 0.1613, 0.7324], ["O", 0.3682, 0.3131, 0.6688], ["Al", 0.5696, 0.6693, 0.7288], ["Ge", 0.7087, 0.598, 0.6488], ["O", 0.5893, 0.8684, 0.7464], ["O", 0.0804, 0.0007, 0.6296], ["O", 0.0797, 0.1766, 0.8111], ["O", 0.7924, 0.4404, 0.9054], ["O", 0.9985, 0.874, 0.6837], ["O", 0.8671, 0.9992, 0.6568], ["O", 0.665, 0.4457, 0.6685], ["O", 0.2292, 0.9936, 0.9164], ["O", 0.564, 0.4944, 0.6257], ["Ge", 0.1374, 0.6561, 0.8498], ["O", 0.291, 0.796, 0.8636], ["O", 0.0523, 0.6968, 0.6699], ["O", 0.4812, 0.6227, 0.9256], ["O", 0.2461, 0.9287, 0.7822], ["O", 0.3393, 0.4078, 0.8494], ["Ge", 0.9948, 0.248, 0.9424], ["Ge", 0.9612, 0.0118, 0.6867], ["Ge", 0.772, 0.9433, 0.7426], ["O", 0.3507, 0.2074, 0.6248], ["O", 0.8735, 0.0293, 0.7705], ["Al", 0.4244, 0.0112, 0.7899], ["O", 0.2962, 0.6312, 0.9602], ["Ge", 0.3469, 0.5619, 0.8386], ["O", 0.6046, 0.3325, 0.8576], ["O", 0.8736, 0.0588, 0.7118], ["O", 0.3425, 0.1573, 0.9609], ["O", 0.6968, 0.8454, 0.9566], ["Al", 0.2567, 0.0193, 0.7458], ["O", 0.7964, 0.1983, 0.8223], ["O", 0.0509, 0.5053, 0.6288], ["O", 0.5424, 0.4103, 0.8032], ["O", 0.0531, 0.2693, 0.8563], ["O", 0.5506, 0.5131, 0.7144], ["O", 0.6975, 0.7087, 0.6713], ["O", 0.8441, 0.1681, 0.961], ["Al", 0.4819, 0.7614, 0.7775], ["O", 0.1106, 0.6377, 0.914], ["O", 0.185, 0.8223, 0.9626], ["Al", 0.2001, 0.1831, 0.6444], ["Ge", 0.6365, 0.0496, 0.8261], ["O", 0.3193, 0.1357, 0.715], ["Al", 0.3148, 0.9892, 0.9464], ["O", 0.0045, 0.5076, 0.9624], ["Al", 0.7789, 0.7747, 0.8864], ["O", 0.3167, 0.1744, 0.828], ["Al", 0.1138, 0.2754, 0.8909], ["O", 0.4166, 0.6727, 0.7104], ["Al", 0.7045, 0.8562, 0.658], ["Al", 0.322, 0.495, 0.9438], ["O", 0.9963, 0.5132, 0.8657], ["Al", 0.183, 0.674, 0.6496], ["O", 0.854, 0.5934, 0.713], ["Al", 0.822, 0.1896, 0.6999], ["O", 0.5271, 0.1358, 0.8161], ["O", 0.3252, 0.7386, 0.7641], ["O", 0.8365, 0.2141, 0.6254], ["O", 0.1562, 0.8285, 0.7283], ["O", 0.3323, 0.699, 0.6246], ["Al", 0.0373, 0.0593, 0.7824], ["O", 0.2711, 0.4167, 0.907], ["O", 0.998, 0.9925, 0.9632], ["Ge", 0.8436, 0.8421, 0.8238], ["O", 0.0757, 0.7412, 0.8303], ["Ge", 0.8621, 0.8448, 0.9481], ["Ge", 0.4954, 0.2772, 0.8277], ["Ge", 0.6778, 0.1669, 0.6418], ["Al", 0.0574, 0.376, 0.6511], ["Al", 0.5675, 0.5739, 0.7956], ["O", 0.9912, 0.3388, 0.9105], ["O", 0.7318, 0.7081, 0.8025], ["O", 0.6164, 0.8144, 0.6259], ["Al", 0.4467, 0.8443, 0.6988], ["O", 0.4676, 0.9967, 0.9592], ["O", 0.8094, 0.9802, 0.8285], ["O", 0.6829, 0.1658, 0.6771], ["O", 0.8623, 0.6977, 0.6285], ["Ge", 0.1642, 0.695, 0.751], ["Al", 0.5772, 0.8068, 0.9267], ["O", 0.4353, 0.6557, 0.8698], ["O", 0.9962, 0.9014, 0.8014], ["Al", 0.5023, 0.3287, 0.6455]]}, "structure_after_r2scan": {"lattice_angstrom": [[9.567, 5.524, 0.0], [-9.567, 5.524, 0.0], [0.0, 0.0, 47.581]], "sites_fractional": [["Ga", 0.0101, 0.5017, 0.5912], ["Ga", 0.1715, 0.8312, 0.5888], ["Ga", 0.0113, 0.9995, 0.5925], ["Ga", 0.1671, 0.3302, 0.5911], ["Ga", 0.3354, 0.67, 0.5879], ["Ga", 0.3369, 0.1683, 0.5885], ["Ga", 0.5078, 0.5023, 0.5887], ["Ga", 0.6665, 0.8358, 0.5893], ["Ga", 0.5046, 0.0015, 0.5878], ["Ga", 0.6659, 0.3303, 0.5886], ["Ga", 0.8412, 0.6705, 0.5889], ["Ga", 0.8387, 0.1707, 0.5886], ["N", 0.1678, 0.6655, 0.5744], ["N", 0.3373, 0.0017, 0.5763], ["N", 0.1688, 0.1668, 0.5764], ["N", 0.337, 0.4989, 0.5781], ["N", 0.5035, 0.836, 0.5744], ["N", 0.5038, 0.3352, 0.5751], ["N", 0.6729, 0.6705, 0.5765], ["N", 0.8415, 0.0013, 0.5785], ["N", 0.67, 0.1678, 0.5749], ["N", 0.8374, 0.4991, 0.5784], ["N", 0.0046, 0.8349, 0.5759], ["N", 0.0064, 0.3354, 0.576], ["Ga", 0.1662, 0.6663, 0.5345], ["Ga", 0.3336, 1.0, 0.535], ["Ga", 0.1661, 0.1666, 0.5354], ["Ga", 0.333, 0.4992, 0.5357], ["Ga", 0.5003, 0.8338, 0.5342], ["Ga", 0.5003, 0.3334, 0.5345], ["Ga", 0.6676, 0.6675, 0.5351], ["Ga", 0.8353, 0.0002, 0.536], ["Ga", 0.667, 0.1667, 0.5344], ["Ga", 0.8346, 0.4999, 0.5357], ["Ga", 0.0009, 0.8344, 0.5351], ["Ga", 0.0015, 0.3344, 0.5352], ["N", 0.0, 0.5, 0.5216], ["N", 0.1667, 0.8333, 0.5216], ["N", 0.0, 0.0, 0.5216], ["N", 0.1667, 0.3333, 0.5216], ["N", 0.3333, 0.6667, 0.5216], ["N", 0.3333, 0.1667, 0.5216], ["N", 0.5, 0.5, 0.5216], ["N", 0.6667, 0.8333, 0.5216], ["N", 0.5, 0.0, 0.5216], ["N", 0.6667, 0.3333, 0.5216], ["N", 0.8333, 0.6667, 0.5216], ["N", 0.8333, 0.1667, 0.5216], ["Ga", 0.0, 0.5, 0.4805], ["Ga", 0.1667, 0.8333, 0.4805], ["Ga", 0.0, 0.0, 0.4805], ["Ga", 0.1667, 0.3333, 0.4805], ["Ga", 0.3333, 0.6667, 0.4805], ["Ga", 0.3333, 0.1667, 0.4805], ["Ga", 0.5, 0.5, 0.4805], ["Ga", 0.6667, 0.8333, 0.4805], ["Ga", 0.5, 0.0, 0.4805], ["Ga", 0.6667, 0.3333, 0.4805], ["Ga", 0.8333, 0.6667, 0.4805], ["Ga", 0.8333, 0.1667, 0.4805], ["N", 0.1667, 0.6667, 0.4671], ["N", 0.3333, 1.0, 0.4671], ["N", 0.1667, 0.1667, 0.4671], ["N", 0.3333, 0.5, 0.4671], ["N", 0.5, 0.8333, 0.4671], ["N", 0.5, 0.3333, 0.4671], ["N", 0.6667, 0.6667, 0.4671], ["N", 0.8333, 1.0, 0.4671], ["N", 0.6667, 0.1667, 0.4671], ["N", 0.8333, 0.5, 0.4671], ["N", 0.0, 0.8333, 0.4671], ["N", 1.0, 0.3333, 0.4671], ["Ga", 0.1667, 0.6667, 0.4259], ["Ga", 0.3333, 1.0, 0.4259], ["Ga", 0.1667, 0.1667, 0.4259], ["Ga", 0.3333, 0.5, 0.4259], ["Ga", 0.5, 0.8333, 0.4259], ["Ga", 0.5, 0.3333, 0.4259], ["Ga", 0.6667, 0.6667, 0.4259], ["Ga", 0.8333, 1.0, 0.4259], ["Ga", 0.6667, 0.1667, 0.4259], ["Ga", 0.8333, 0.5, 0.4259], ["Ga", 0.0, 0.8333, 0.4259], ["Ga", 1.0, 0.3333, 0.4259], ["N", 0.0, 0.5, 0.4125], ["N", 0.1667, 0.8333, 0.4125], ["N", 0.0, 0.0, 0.4125], ["N", 0.1667, 0.3333, 0.4125], ["N", 0.3333, 0.6667, 0.4125], ["N", 0.3333, 0.1667, 0.4125], ["N", 0.5, 0.5, 0.4125], ["N", 0.6667, 0.8333, 0.4125], ["N", 0.5, 0.0, 0.4125], ["N", 0.6667, 0.3333, 0.4125], ["N", 0.8333, 0.6667, 0.4125], ["N", 0.8333, 0.1667, 0.4125], ["Ga", 0.0, 0.5, 0.3713], ["Ga", 0.1667, 0.8333, 0.3713], ["Ga", 0.0, 0.0, 0.3713], ["Ga", 0.1667, 0.3333, 0.3713], ["Ga", 0.3333, 0.6667, 0.3713], ["Ga", 0.3333, 0.1667, 0.3713], ["Ga", 0.5, 0.5, 0.3713], ["Ga", 0.6667, 0.8333, 0.3713], ["Ga", 0.5, 0.0, 0.3713], ["Ga", 0.6667, 0.3333, 0.3713], ["Ga", 0.8333, 0.6667, 0.3713], ["Ga", 0.8333, 0.1667, 0.3713], ["N", 0.1667, 0.6667, 0.3579], ["N", 0.3333, 1.0, 0.3579], ["N", 0.1667, 0.1667, 0.3579], ["N", 0.3333, 0.5, 0.3579], ["N", 0.5, 0.8333, 0.3579], ["N", 0.5, 0.3333, 0.3579], ["N", 0.6667, 0.6667, 0.3579], ["N", 0.8333, 1.0, 0.3579], ["N", 0.6667, 0.1667, 0.3579], ["N", 0.8333, 0.5, 0.3579], ["N", 0.0, 0.8333, 0.3579], ["N", 1.0, 0.3333, 0.3579], ["H", 0.3333, 1.0, 0.3365], ["H", 0.1667, 0.1667, 0.3365], ["H", 0.3333, 0.5, 0.3365], ["H", 0.5, 0.8333, 0.3365], ["H", 0.6667, 0.6667, 0.3365], ["H", 0.6667, 0.1667, 0.3365], ["H", 0.8333, 0.5, 0.3365], ["H", 0.0, 0.8333, 0.3365], ["H", 1.0, 0.3333, 0.3365], ["Ga", 0.9932, 0.497, 0.0004], ["Ga", 0.1638, 0.8317, 0.0018], ["Ga", 0.9989, 0.0, 0.0026], ["Ga", 0.1624, 0.3348, 0.0008], ["Ga", 0.3268, 0.6648, 0.9999], ["Ga", 0.3322, 0.1667, 0.0006], ["Ga", 0.4911, 0.4934, 0.0006], ["Ga", 0.6647, 0.8337, 0.9988], ["Ga", 0.4947, 0.002, 0.9969], ["Ga", 0.662, 0.3345, 0.9979], ["Ga", 0.8292, 0.6631, 0.9994], ["Ga", 0.8303, 0.1663, 1.0], ["N", 0.1635, 0.665, 0.0145], ["N", 0.3297, 1.0, 0.0141], ["N", 0.1658, 0.1695, 0.0134], ["N", 0.3284, 0.5005, 0.0139], ["N", 0.4976, 0.8333, 0.0113], ["N", 0.4958, 0.3321, 0.0146], ["N", 0.6598, 0.6643, 0.0122], ["N", 0.8283, 0.9981, 0.0137], ["N", 0.6632, 0.1667, 0.012], ["N", 0.8277, 0.4987, 0.0135], ["N", 0.9964, 0.8306, 0.0142], ["N", 0.9958, 0.3313, 0.0141], ["Ga", 0.1663, 0.6662, 0.0548], ["Ga", 0.3336, 0.0003, 0.0545], ["Ga", 0.1676, 0.1677, 0.0545], ["Ga", 0.3329, 0.5003, 0.0546], ["Ga", 0.4998, 0.8339, 0.0533], ["Ga", 0.5001, 0.3331, 0.0546], ["Ga", 0.6658, 0.6664, 0.0538], ["Ga", 0.832, 0.9998, 0.0545], ["Ga", 0.6656, 0.1669, 0.0533], ["Ga", 0.8321, 0.4996, 0.0541], ["Ga", 0.9996, 0.8322, 0.0548], ["Ga", 0.9993, 0.3332, 0.0546], ["N", 0.0, 0.5, 0.068], ["N", 0.1667, 0.8333, 0.068], ["N", 0.0, 0.0, 0.068], ["N", 0.1667, 0.3333, 0.068], ["N", 0.3333, 0.6667, 0.068], ["N", 0.3333, 0.1667, 0.068], ["N", 0.5, 0.5, 0.068], ["N", 0.6667, 0.8333, 0.068], ["N", 0.5, 0.0, 0.068], ["N", 0.6667, 0.3333, 0.068], ["N", 0.8333, 0.6667, 0.068], ["N", 0.8333, 0.1667, 0.068], ["Ga", 0.0, 0.5, 0.1092], ["Ga", 0.1667, 0.8333, 0.1092], ["Ga", 0.0, 0.0, 0.1092], ["Ga", 0.1667, 0.3333, 0.1092], ["Ga", 0.3333, 0.6667, 0.1092], ["Ga", 0.3333, 0.1667, 0.1092], ["Ga", 0.5, 0.5, 0.1092], ["Ga", 0.6667, 0.8333, 0.1092], ["Ga", 0.5, 0.0, 0.1092], ["Ga", 0.6667, 0.3333, 0.1092], ["Ga", 0.8333, 0.6667, 0.1092], ["Ga", 0.8333, 0.1667, 0.1092], ["N", 0.1667, 0.6667, 0.1226], ["N", 0.3333, 1.0, 0.1226], ["N", 0.1667, 0.1667, 0.1226], ["N", 0.3333, 0.5, 0.1226], ["N", 0.5, 0.8333, 0.1226], ["N", 0.5, 0.3333, 0.1226], ["N", 0.6667, 0.6667, 0.1226], ["N", 0.8333, 1.0, 0.1226], ["N", 0.6667, 0.1667, 0.1226], ["N", 0.8333, 0.5, 0.1226], ["N", 0.0, 0.8333, 0.1226], ["N", 1.0, 0.3333, 0.1226], ["Ga", 0.1667, 0.6667, 0.1638], ["Ga", 0.3333, 1.0, 0.1638], ["Ga", 0.1667, 0.1667, 0.1638], ["Ga", 0.3333, 0.5, 0.1638], ["Ga", 0.5, 0.8333, 0.1638], ["Ga", 0.5, 0.3333, 0.1638], ["Ga", 0.6667, 0.6667, 0.1638], ["Ga", 0.8333, 1.0, 0.1638], ["Ga", 0.6667, 0.1667, 0.1638], ["Ga", 0.8333, 0.5, 0.1638], ["Ga", 0.0, 0.8333, 0.1638], ["Ga", 1.0, 0.3333, 0.1638], ["N", 0.0, 0.5, 0.1772], ["N", 0.1667, 0.8333, 0.1772], ["N", 0.0, 0.0, 0.1772], ["N", 0.1667, 0.3333, 0.1772], ["N", 0.3333, 0.6667, 0.1772], ["N", 0.3333, 0.1667, 0.1772], ["N", 0.5, 0.5, 0.1772], ["N", 0.6667, 0.8333, 0.1772], ["N", 0.5, 0.0, 0.1772], ["N", 0.6667, 0.3333, 0.1772], ["N", 0.8333, 0.6667, 0.1772], ["N", 0.8333, 0.1667, 0.1772], ["Ga", 0.0, 0.5, 0.2183], ["Ga", 0.1667, 0.8333, 0.2183], ["Ga", 0.0, 0.0, 0.2183], ["Ga", 0.1667, 0.3333, 0.2183], ["Ga", 0.3333, 0.6667, 0.2183], ["Ga", 0.3333, 0.1667, 0.2183], ["Ga", 0.5, 0.5, 0.2183], ["Ga", 0.6667, 0.8333, 0.2183], ["Ga", 0.5, 0.0, 0.2183], ["Ga", 0.6667, 0.3333, 0.2183], ["Ga", 0.8333, 0.6667, 0.2183], ["Ga", 0.8333, 0.1667, 0.2183], ["N", 0.1667, 0.6667, 0.2318], ["N", 0.3333, 1.0, 0.2318], ["N", 0.1667, 0.1667, 0.2318], ["N", 0.3333, 0.5, 0.2318], ["N", 0.5, 0.8333, 0.2318], ["N", 0.5, 0.3333, 0.2318], ["N", 0.6667, 0.6667, 0.2318], ["N", 0.8333, 1.0, 0.2318], ["N", 0.6667, 0.1667, 0.2318], ["N", 0.8333, 0.5, 0.2318], ["N", 0.0, 0.8333, 0.2318], ["N", 1.0, 0.3333, 0.2318], ["H", 0.3333, 1.0, 0.2532], ["H", 0.1667, 0.1667, 0.2532], ["H", 0.3333, 0.5, 0.2532], ["H", 0.5, 0.8333, 0.2532], ["H", 0.6667, 0.6667, 0.2532], ["H", 0.6667, 0.1667, 0.2532], ["H", 0.8333, 0.5, 0.2532], ["H", 0.0, 0.8333, 0.2532], ["H", 1.0, 0.3333, 0.2532], ["Ge", 0.5649, 0.1474, 0.729], ["Ge", 0.6915, 0.4893, 0.7098], ["Al", 0.9302, 0.1611, 0.8307], ["O", 0.1109, 0.0474, 0.7525], ["Al", 0.024, 0.7388, 0.7035], ["O", 0.4569, 0.6396, 0.8087], ["O", 0.2506, 0.3858, 0.718], ["O", 0.7832, 0.8638, 0.7188], ["O", 0.1383, 0.5727, 0.7238], ["O", 0.8302, 0.6906, 0.9613], ["O", 0.4248, 0.4396, 0.9635], ["O", 0.336, 0.81, 0.6699], ["O", 0.0374, 0.6629, 0.773], ["Al", 0.1029, 0.0294, 0.9063], ["Al", 0.0343, 0.8248, 0.6484], ["Al", 0.1976, 0.2219, 0.8421], ["Ge", 0.6477, 0.4331, 0.8885], ["O", 0.1537, 0.3497, 0.9607], ["O", 0.1233, 0.1384, 0.6829], ["O", 0.498, 0.3764, 0.9104], ["Ge", 0.4416, 0.827, 0.8777], ["O", 0.4571, 0.0048, 0.7091], ["Ge", 0.2762, 0.2547, 0.7037], ["O", 0.4541, 0.8555, 0.913], ["Ge", 0.968, 0.4882, 0.9018], ["O", 0.9011, 0.8303, 0.8603], ["O", 0.571, 0.6661, 0.7654], ["O", 0.9726, 0.3294, 0.6802], ["Al", 0.0772, 0.8006, 0.7968], ["O", 0.5856, 0.8923, 0.675], ["O", 0.5299, 0.9294, 0.7984], ["O", 0.6369, 0.3595, 0.9617], ["O", 0.6868, 0.8526, 0.8986], ["O", 0.4553, 0.0992, 0.7586], ["Al", 0.4814, 0.3279, 0.9478], ["Al", 0.1483, 0.6587, 0.9498], ["Ge", 0.2536, 0.5362, 0.705], ["O", 0.1395, 0.2947, 0.6307], ["O", 0.6489, 0.5958, 0.8839], ["O", 0.6204, 0.2878, 0.6279], ["O", 0.1994, 0.5695, 0.8276], ["O", 0.1642, 0.1472, 0.8771], ["Al", 0.4557, 0.5293, 0.8953], ["O", 0.5692, 0.9714, 0.8587], ["O", 0.1564, 0.8079, 0.6264], ["O", 0.9246, 0.8647, 0.9139], ["O", 0.5333, 0.0147, 0.6276], ["O", 0.0391, 0.1508, 0.9189], ["Al", 0.4721, 0.8452, 0.6444], ["O", 0.219, 0.5348, 0.6688], ["O", 0.6393, 0.3249, 0.7227], ["O", 0.7313, 0.1495, 0.731], ["O", 0.3632, 0.309, 0.6707], ["Al", 0.5984, 0.7097, 0.729], ["Ge", 0.7026, 0.5976, 0.6496], ["O", 0.5914, 0.8749, 0.7434], ["O", 0.0676, 0.9962, 0.6304], ["O", 0.0744, 0.1673, 0.811], ["O", 0.791, 0.4432, 0.9054], ["O", 0.999, 0.8699, 0.6849], ["O", 0.868, 0.01, 0.6638], ["O", 0.6597, 0.4486, 0.6705], ["O", 0.2305, 0.9976, 0.917], ["O", 0.5551, 0.4939, 0.6272], ["Ge", 0.1322, 0.6552, 0.8488], ["O", 0.2833, 0.7952, 0.8634], ["O", 0.0556, 0.6955, 0.67], ["O", 0.4807, 0.6274, 0.926], ["O", 0.243, 0.933, 0.783], ["O", 0.3363, 0.4078, 0.8482], ["Ge", 0.9941, 0.2487, 0.9421], ["Ge", 0.944, 0.9934, 0.6948], ["Ge", 0.7741, 0.0034, 0.7409], ["O", 0.3422, 0.2015, 0.6265], ["O", 0.8601, 0.0374, 0.7721], ["Al", 0.422, 0.0084, 0.7905], ["O", 0.2936, 0.6323, 0.9606], ["Ge", 0.3452, 0.5621, 0.8377], ["O", 0.6012, 0.3381, 0.8572], ["O", 0.9175, 0.1167, 0.7154], ["O", 0.3468, 0.161, 0.9614], ["O", 0.6938, 0.8481, 0.9574], ["Al", 0.25, 0.0181, 0.7469], ["O", 0.7951, 0.1975, 0.8239], ["O", 0.0614, 0.5128, 0.6284], ["O", 0.5355, 0.4064, 0.8012], ["O", 0.0517, 0.2669, 0.8561], ["O", 0.5806, 0.5492, 0.7175], ["O", 0.6976, 0.7142, 0.6713], ["O", 0.8448, 0.1709, 0.9612], ["Al", 0.492, 0.7693, 0.7782], ["O", 0.1079, 0.6393, 0.9142], ["O", 0.1843, 0.825, 0.963], ["Al", 0.1872, 0.1727, 0.6464], ["Ge", 0.6332, 0.0528, 0.8269], ["O", 0.3336, 0.1588, 0.7209], ["Al", 0.3154, 0.9918, 0.9467], ["O", 0.0035, 0.5116, 0.963], ["Al", 0.7857, 0.7832, 0.8878], ["O", 0.3153, 0.173, 0.8282], ["Al", 0.1159, 0.2778, 0.8907], ["O", 0.4252, 0.683, 0.7111], ["Al", 0.7095, 0.8661, 0.6592], ["Al", 0.3206, 0.4975, 0.9437], ["O", 0.9944, 0.5131, 0.8656], ["Al", 0.1888, 0.6816, 0.6494], ["O", 0.8651, 0.6039, 0.7151], ["Al", 0.8361, 0.2069, 0.6982], ["O", 0.5243, 0.1351, 0.8165], ["O", 0.3324, 0.743, 0.7653], ["O", 0.8339, 0.2138, 0.6256], ["O", 0.167, 0.833, 0.7284], ["O", 0.338, 0.711, 0.6245], ["Al", 0.0204, 0.0501, 0.7818], ["O", 0.2724, 0.4212, 0.9068], ["O", 0.9952, 0.9979, 0.9642], ["Ge", 0.8472, 0.8409, 0.8271], ["O", 0.0673, 0.7389, 0.8296], ["Ge", 0.8608, 0.8497, 0.949], ["Ge", 0.4928, 0.28, 0.8271], ["Ge", 0.6784, 0.1738, 0.6421], ["Al", 0.0715, 0.3896, 0.6512], ["Al", 0.5762, 0.5789, 0.7969], ["O", 0.9917, 0.3417, 0.9105], ["O", 0.7247, 0.6805, 0.8153], ["O", 0.6247, 0.8275, 0.6266], ["Al", 0.45, 0.8527, 0.6993], ["O", 0.4662, 0.9946, 0.9597], ["O", 0.8073, 0.9759, 0.8293], ["O", 0.6899, 0.1815, 0.6775], ["O", 0.8582, 0.6931, 0.6294], ["Ge", 0.1728, 0.6972, 0.751], ["Al", 0.5765, 0.8115, 0.927], ["O", 0.4337, 0.6575, 0.869], ["O", 0.9796, 0.8898, 0.8], ["Al", 0.4941, 0.3278, 0.6467]]}, "definitions": "The barrier for holes is the channel's valence edge less the insulator's, and that for electrons is the insulator's conduction edge less the channel's. By our own rule, the glass's valence edge passes over one filled level for every 20 anions, which in oxides usually puts it 0.2 to 0.7 eV under the highest, and with nitrogen can put it further. Its conduction edge passes over up to as many empty levels that are spread over fewer than ten atoms.", "run_times": ["r²SCAN and HSE06 on the channel's crystal (4 atoms): 11 s on 16 vCPUs (Intel Xeon).", "melt, quench and vibrations of the glass with PET-MAD, 6 runs (116 atoms): 2,377 to 3,209 s each on 4 vCPUs (AMD EPYC).", "r²SCAN relaxation of the glass in the DFT code, 6 runs (116 atoms): 170 to 387 s each on 16 vCPUs (AMD EPYC, Intel Xeon).", "levels of the glass in the DFT code, once with HSE06 and twice with dielectric-dependent PBE0, 6 runs (116 atoms): 204 to 743 s each on 16 vCPUs (AMD EPYC, Intel Xeon).", "melt and quench of the insulator on the channel with PET-MAD, 10 runs (304 atoms): 1,402 to 1,992 s each on 16 vCPUs (AMD EPYC).", "r²SCAN relaxation of the stack in the DFT code, 10 runs (394 atoms): 361 to 663 s each on 16 vCPUs (AMD EPYC, Intel Xeon)."]}